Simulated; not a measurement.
{"series": "Ions by the loss of Me from MMeBr, in the gas", "what_changes": "the central atom, M", "about": "These values are gathered from the members' own records, and the series may have further members that aren't given here. A pair of members is compared in the methods that have both. The methods disagree on it if two put it in opposite orders, each by more than any stated margin, and it's otherwise too close to tell if one is within that margin. Signs are counted likewise. A percentage is null where the mean size is within the margin. Agreement between methods doesn't show that they're right.", "quantities": [{"quantity": "the threshold at 0 K of dissociative attachment, with the electron on what is lost, in eV", "methods_and_checks": ["A threshold is the least energy that an electron has to bring for the parts at rest, with no barrier or resonance calculated, and a negative one means that the step gives out energy. Single points in PySCF, in a triple-zeta basis with diffuse functions (quadruple zeta for CCSD(T)), on ωB97X-D3(BJ) structures, with a shared spin–orbit shift and, unless the value is vertical, zero-point energy. A member may never have been made. Each ion has the lowest form that any start reached. Other isomers weren't searched for, and may lie lower. Thresholds of attachment aren't checked against measurements."], "members": [{"member": "e⁻ + ZnMeBr → ZnBr + CH3⁻", "ωB97M-V": 3.11, "PBE0-D3(BJ)": 3.11, "r²SCAN-D4": 3.07, "B2GP-PLYP-D3(BJ)": 3.11, "CCSD(T)": 3.19}, {"member": "e⁻ + BMeBr → BBr + CH3⁻", "ωB97M-V": 2.75, "PBE0-D3(BJ)": 3.19, "r²SCAN-D4": 3.18, "B2GP-PLYP-D3(BJ)": 2.96, "CCSD(T)": 2.65}, {"member": "e⁻ + AlMeBr → AlBr + CH3⁻", "ωB97M-V": 1.29, "PBE0-D3(BJ)": 1.65, "r²SCAN-D4": 1.74, "B2GP-PLYP-D3(BJ)": 1.49, "CCSD(T)": 1.38}, {"member": "e⁻ + GaMeBr → GaBr + CH3⁻", "ωB97M-V": 0.79, "PBE0-D3(BJ)": 1.0, "r²SCAN-D4": 1.02, "B2GP-PLYP-D3(BJ)": 0.89, "CCSD(T)": 0.78}, {"member": "e⁻ + InMeBr → InBr + CH3⁻", "ωB97M-V": 0.58, "PBE0-D3(BJ)": 0.72, "r²SCAN-D4": 0.73, "B2GP-PLYP-D3(BJ)": 0.56, "CCSD(T)": 0.5}, {"member": "e⁻ + SiMeBr → SiBr + CH3⁻", "ωB97M-V": 3.11, "PBE0-D3(BJ)": 3.08, "r²SCAN-D4": 2.98, "B2GP-PLYP-D3(BJ)": 3.05, "CCSD(T)": 3.01}, {"member": "e⁻ + GeMeBr → GeBr + CH3⁻", "ωB97M-V": 2.63, "PBE0-D3(BJ)": 2.7, "r²SCAN-D4": 2.61, "B2GP-PLYP-D3(BJ)": 2.68, "CCSD(T)": 2.62}, {"member": "e⁻ + SnMeBr → SnBr + CH3⁻", "ωB97M-V": 2.29, "PBE0-D3(BJ)": 2.36, "r²SCAN-D4": 2.27, "B2GP-PLYP-D3(BJ)": 2.34, "CCSD(T)": 2.29}, {"member": "e⁻ + SeMeBr → SeBr + CH3⁻", "ωB97M-V": 2.49, "PBE0-D3(BJ)": 2.6, "r²SCAN-D4": 2.48, "B2GP-PLYP-D3(BJ)": 2.53, "CCSD(T)": 2.49}, {"member": "e⁻ + TeMeBr → TeBr + CH3⁻", "ωB97M-V": 2.12, "PBE0-D3(BJ)": 2.25, "r²SCAN-D4": 2.12, "B2GP-PLYP-D3(BJ)": 2.18, "CCSD(T)": 2.12}], "agreement": {"margin": 0.05, "all methods": {"on_each_member's_sign": {"agree": 10, "disagree": 0}, "on_each_pair's_order": {"agree": 41, "disagree": 2, "too_close_to_tell": 2}}, "PBE0-D3(BJ) against ωB97M-V": {"on_each_member's_sign": {"agree": 10, "disagree": 0}, "on_each_pair's_order": {"agree": 42, "disagree": 2, "too_close_to_tell": 1}, "mean_difference": 0.15, "mean_absolute_difference_as_percent_of_the_mean_size": 7.4, "mean_absolute_difference_in_changes_between_members_as_percent_of_their_mean_size": 16.0}, "r²SCAN-D4 against ωB97M-V": {"on_each_member's_sign": {"agree": 10, "disagree": 0}, "on_each_pair's_order": {"agree": 42, "disagree": 2, "too_close_to_tell": 1}, "mean_difference": 0.104, "mean_absolute_difference_as_percent_of_the_mean_size": 7.0, "mean_absolute_difference_in_changes_between_members_as_percent_of_their_mean_size": 21.4}, "B2GP-PLYP-D3(BJ) against ωB97M-V": {"on_each_member's_sign": {"agree": 10, "disagree": 0}, "on_each_pair's_order": {"agree": 44, "disagree": 0, "too_close_to_tell": 1}, "mean_difference": 0.063, "mean_absolute_difference_as_percent_of_the_mean_size": 3.7, "mean_absolute_difference_in_changes_between_members_as_percent_of_their_mean_size": 9.4}, "CCSD(T) against ωB97M-V": {"on_each_member's_sign": {"agree": 10, "disagree": 0}, "on_each_pair's_order": {"agree": 43, "disagree": 0, "too_close_to_tell": 2}, "mean_difference": -0.013, "mean_absolute_difference_as_percent_of_the_mean_size": 2.2, "mean_absolute_difference_in_changes_between_members_as_percent_of_their_mean_size": 7.1}}}, {"quantity": "the threshold at 0 K of dissociative ionisation, in eV", "methods_and_checks": ["A threshold is the least energy that an electron has to bring for the parts at rest, with no barrier or resonance calculated, and a negative one means that the step gives out energy. Single points in PySCF, in a triple-zeta basis with diffuse functions (quadruple zeta for CCSD(T)), on ωB97X-D3(BJ) structures, with a shared spin–orbit shift and, unless the value is vertical, zero-point energy. A member may never have been made. Each ion has the lowest form that any start reached. Other isomers weren't searched for, and may lie lower. The check that follows covers only the members that are marked as within it. On 16 measured thresholds of dissociative ionisation (of halomethanes, three hydrides and three carbonyls), ωB97M-V is off by a mean of 0.25 eV (2.1%), which passes the limit of 3% that was set beforehand, as do its trends."], "members": [{"member": "e⁻ + ZnMeBr → ZnBr⁺ + CH3 + 2 e⁻", "ωB97M-V": 11.81, "PBE0-D3(BJ)": 11.76, "r²SCAN-D4": 11.83, "B2GP-PLYP-D3(BJ)": 11.74, "CCSD(T)": 11.88}, {"member": "e⁻ + BMeBr → BBr⁺ + CH3 + 2 e⁻", "ωB97M-V": 12.49, "PBE0-D3(BJ)": 12.57, "r²SCAN-D4": 12.36, "B2GP-PLYP-D3(BJ)": 12.39, "CCSD(T)": 12.42}, {"member": "e⁻ + AlMeBr → AlBr⁺ + CH3 + 2 e⁻", "ωB97M-V": 10.44, "PBE0-D3(BJ)": 10.52, "r²SCAN-D4": 10.41, "B2GP-PLYP-D3(BJ)": 10.39, "CCSD(T)": 10.5}, {"member": "e⁻ + GaMeBr → GaBr⁺ + CH3 + 2 e⁻", "ωB97M-V": 10.44, "PBE0-D3(BJ)": 10.44, "r²SCAN-D4": 10.44, "B2GP-PLYP-D3(BJ)": 10.38, "CCSD(T)": 10.46}, {"member": "e⁻ + InMeBr → InBr⁺ + CH3 + 2 e⁻", "ωB97M-V": 9.85, "PBE0-D3(BJ)": 9.79, "r²SCAN-D4": 9.76, "B2GP-PLYP-D3(BJ)": 9.74, "CCSD(T)": 9.82}, {"member": "e⁻ + SiMeBr → SiBr⁺ + CH3 + 2 e⁻", "ωB97M-V": 10.27, "PBE0-D3(BJ)": 10.4, "r²SCAN-D4": 10.27, "B2GP-PLYP-D3(BJ)": 10.23, "CCSD(T)": 10.33}, {"member": "e⁻ + GeMeBr → GeBr⁺ + CH3 + 2 e⁻", "ωB97M-V": 9.94, "PBE0-D3(BJ)": 9.97, "r²SCAN-D4": 9.88, "B2GP-PLYP-D3(BJ)": 9.89, "CCSD(T)": 9.98}, {"member": "e⁻ + SnMeBr → SnBr⁺ + CH3 + 2 e⁻", "ωB97M-V": 9.44, "PBE0-D3(BJ)": 9.4, "r²SCAN-D4": 9.31, "B2GP-PLYP-D3(BJ)": 9.34, "CCSD(T)": 9.44}, {"member": "e⁻ + SeMeBr → SeBr⁺ + CH3 + 2 e⁻", "ωB97M-V": 11.67, "PBE0-D3(BJ)": 11.58, "r²SCAN-D4": 11.37, "B2GP-PLYP-D3(BJ)": 11.53, "CCSD(T)": 11.66}, {"member": "e⁻ + TeMeBr → TeBr⁺ + CH3 + 2 e⁻", "ωB97M-V": 10.9, "PBE0-D3(BJ)": 10.82, "r²SCAN-D4": 10.59, "B2GP-PLYP-D3(BJ)": 10.76, "CCSD(T)": 10.85}], "agreement": {"margin": 0.05, "all methods": {"on_each_member's_sign": {"agree": 10, "disagree": 0}, "on_each_pair's_order": {"agree": 43, "disagree": 0, "too_close_to_tell": 2}}, "PBE0-D3(BJ) against ωB97M-V": {"on_each_member's_sign": {"agree": 10, "disagree": 0}, "on_each_pair's_order": {"agree": 43, "disagree": 0, "too_close_to_tell": 2}, "mean_difference": 0.0, "mean_absolute_difference_as_percent_of_the_mean_size": 0.6, "mean_absolute_difference_in_changes_between_members_as_percent_of_their_mean_size": 7.9}, "r²SCAN-D4 against ωB97M-V": {"on_each_member's_sign": {"agree": 10, "disagree": 0}, "on_each_pair's_order": {"agree": 44, "disagree": 0, "too_close_to_tell": 1}, "mean_difference": -0.103, "mean_absolute_difference_as_percent_of_the_mean_size": 1.0, "mean_absolute_difference_in_changes_between_members_as_percent_of_their_mean_size": 11.7}, "B2GP-PLYP-D3(BJ) against ωB97M-V": {"on_each_member's_sign": {"agree": 10, "disagree": 0}, "on_each_pair's_order": {"agree": 44, "disagree": 0, "too_close_to_tell": 1}, "mean_difference": -0.086, "mean_absolute_difference_as_percent_of_the_mean_size": 0.8, "mean_absolute_difference_in_changes_between_members_as_percent_of_their_mean_size": 3.8}, "CCSD(T) against ωB97M-V": {"on_each_member's_sign": {"agree": 10, "disagree": 0}, "on_each_pair's_order": {"agree": 44, "disagree": 0, "too_close_to_tell": 1}, "mean_difference": 0.009, "mean_absolute_difference_as_percent_of_the_mean_size": 0.4, "mean_absolute_difference_in_changes_between_members_as_percent_of_their_mean_size": 5.1}}}, {"quantity": "the threshold at 0 K of dissociative attachment, with the electron on what remains, in eV", "methods_and_checks": ["A threshold is the least energy that an electron has to bring for the parts at rest, with no barrier or resonance calculated, and a negative one means that the step gives out energy. Single points in PySCF, in a triple-zeta basis with diffuse functions (quadruple zeta for CCSD(T)), on ωB97X-D3(BJ) structures, with a shared spin–orbit shift and, unless the value is vertical, zero-point energy. A member may never have been made. Each ion has the lowest form that any start reached. Other isomers weren't searched for, and may lie lower. Thresholds of attachment aren't checked against measurements."], "members": [{"member": "e⁻ + ZnMeBr → ZnBr⁻ + CH3", "ωB97M-V": 0.93, "PBE0-D3(BJ)": 0.9, "r²SCAN-D4": 0.82, "B2GP-PLYP-D3(BJ)": 0.88, "CCSD(T)": 1.0}, {"member": "e⁻ + BMeBr → BBr⁻ + CH3", "ωB97M-V": 2.66, "PBE0-D3(BJ)": 2.74, "r²SCAN-D4": 2.62, "B2GP-PLYP-D3(BJ)": 2.7, "CCSD(T)": 2.54}, {"member": "e⁻ + AlMeBr → AlBr⁻ + CH3", "ωB97M-V": 1.21, "PBE0-D3(BJ)": 1.18, "r²SCAN-D4": 1.16, "B2GP-PLYP-D3(BJ)": 1.22, "CCSD(T)": 1.15}, {"member": "e⁻ + GaMeBr → GaBr⁻ + CH3", "ωB97M-V": 0.55, "PBE0-D3(BJ)": 0.54, "r²SCAN-D4": 0.46, "B2GP-PLYP-D3(BJ)": 0.56, "CCSD(T)": 0.52}, {"member": "e⁻ + InMeBr → InBr⁻ + CH3", "ωB97M-V": 0.1, "PBE0-D3(BJ)": 0.05, "r²SCAN-D4": -0.05, "B2GP-PLYP-D3(BJ)": 0.01, "CCSD(T)": 0.01}, {"member": "e⁻ + SiMeBr → SiBr⁻ + CH3", "ωB97M-V": 1.93, "PBE0-D3(BJ)": 1.59, "r²SCAN-D4": 1.37, "B2GP-PLYP-D3(BJ)": 1.71, "CCSD(T)": 1.71}, {"member": "e⁻ + GeMeBr → GeBr⁻ + CH3", "ωB97M-V": 1.36, "PBE0-D3(BJ)": 1.22, "r²SCAN-D4": 1.01, "B2GP-PLYP-D3(BJ)": 1.31, "CCSD(T)": 1.28}, {"member": "e⁻ + SnMeBr → SnBr⁻ + CH3", "ωB97M-V": 0.97, "PBE0-D3(BJ)": 0.85, "r²SCAN-D4": 0.64, "B2GP-PLYP-D3(BJ)": 0.94, "CCSD(T)": 0.91}, {"member": "e⁻ + SeMeBr → SeBr⁻ + CH3", "ωB97M-V": 0.13, "PBE0-D3(BJ)": 0.17, "r²SCAN-D4": 0.01, "B2GP-PLYP-D3(BJ)": 0.1, "CCSD(T)": 0.08}, {"member": "e⁻ + TeMeBr → TeBr⁻ + CH3", "ωB97M-V": -0.15, "PBE0-D3(BJ)": -0.1, "r²SCAN-D4": -0.26, "B2GP-PLYP-D3(BJ)": -0.15, "CCSD(T)": -0.18}], "agreement": {"margin": 0.05, "all methods": {"on_each_member's_sign": {"agree": 8, "disagree": 0, "too_close_to_tell": 2}, "on_each_pair's_order": {"agree": 42, "disagree": 2, "too_close_to_tell": 1}}, "PBE0-D3(BJ) against ωB97M-V": {"on_each_member's_sign": {"agree": 9, "disagree": 0, "too_close_to_tell": 1}, "on_each_pair's_order": {"agree": 42, "disagree": 0, "too_close_to_tell": 3}, "mean_difference": -0.055, "mean_absolute_difference_as_percent_of_the_mean_size": 8.9, "mean_absolute_difference_in_changes_between_members_as_percent_of_their_mean_size": 13.0}, "r²SCAN-D4 against ωB97M-V": {"on_each_member's_sign": {"agree": 8, "disagree": 0, "too_close_to_tell": 2}, "on_each_pair's_order": {"agree": 42, "disagree": 1, "too_close_to_tell": 2}, "mean_difference": -0.191, "mean_absolute_difference_as_percent_of_the_mean_size": 19.1, "mean_absolute_difference_in_changes_between_members_as_percent_of_their_mean_size": 17.5}, "B2GP-PLYP-D3(BJ) against ωB97M-V": {"on_each_member's_sign": {"agree": 9, "disagree": 0, "too_close_to_tell": 1}, "on_each_pair's_order": {"agree": 43, "disagree": 0, "too_close_to_tell": 2}, "mean_difference": -0.041, "mean_absolute_difference_as_percent_of_the_mean_size": 5.3, "mean_absolute_difference_in_changes_between_members_as_percent_of_their_mean_size": 7.5}, "CCSD(T) against ωB97M-V": {"on_each_member's_sign": {"agree": 9, "disagree": 0, "too_close_to_tell": 1}, "on_each_pair's_order": {"agree": 43, "disagree": 0, "too_close_to_tell": 2}, "mean_difference": -0.067, "mean_absolute_difference_as_percent_of_the_mean_size": 8.1, "mean_absolute_difference_in_changes_between_members_as_percent_of_their_mean_size": 7.8}}}]}